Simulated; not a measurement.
{"formula": "NaLaNiWO6", "space_group": "P2_1/m", "property": "infrared spectrum", "method": {"name": "r²SCAN+U (U = 2.4 eV on Ni and 3 eV on W), from the harmonic vibrations at Γ and the Born charges, with those charges from Berry phases, and with the electronic permittivity in HSE06", "program": "dft", "known_error": "In our tests of r²SCAN on 200 measured infrared and Raman lines of 41 crystals, half of the frequencies were within 1.6% and nine in ten within 7%, soft ones worst, but no intensity was compared with a measurement; none of those tests was on a magnet."}, "notes": ["By symmetry, the optical modes are 18Ag + 12Bg, seen in Raman spectra alone; and 11Au + 16Bu, seen in infrared spectra alone.", "Only a few kinds of bond are examined in naming a mode's motion, so it may also stretch others.", "The lines are at their harmonic, transverse frequencies, and a negative one is imaginary. Stability away from Γ wasn't calculated. Intensities are areas, averaged over directions and for a mole of the formula as it's written. A relative one has the largest as 100, and is null where symmetry forbids the line. Brackets give the direction of the field that is absorbed. Only the main shares of the kinetic energy are given.", "The values leave out spin–orbit coupling.", "The remaining notes are on the crystal's structure and ground state.", "In our tests on oxides of divalent Mn or Ni, the gap in r²SCAN with a U was mostly too narrow, by up to 1.8 eV.", "With spin–orbit coupling a gap in r²SCAN+U is usually too narrow, so it needn't be nearer the real one than the gap without.", "r²SCAN+U can choose the wrong magnetic order, or give one to a crystal that really has none."], "caution": "Some of these results are doubtful; see the notes after them.", "structure": {"cell": {"a": 5.529, "b": 5.503, "c": 7.837, "beta": 90.24}, "sites": [["Na", "2e", 0.2344, 0.25, 0.5], ["La", "2e", 0.2513, 0.25, -0.0014], ["Ni", "2e", 0.7476, 0.25, 0.7471], ["W", "2e", 0.7503, 0.25, 0.2707], ["O", "2e", 0.6661, 0.25, 0.4933], ["O", "2e", 0.8235, 0.25, 0.0069], ["O", "4f", 0.0148, 0.5058, 0.7192], ["O", "4f", 0.4914, 0.51, 0.7998]], "relaxed_in": "r²SCAN+U (U = 2.4 eV on Ni and 3 eV on W)", "starting_structure": "a calculated one from the Open Quantum Materials Database"}, "values": {"infrared_active_lines": 27, "strongest_line_cm-1": null, "as_calculated_for_the_unstable_structure": {"strongest_line_cm-1": 307, "its_intensity_km_per_mol": 1277, "total_intensity_km_per_mol": 9551, "highest_polar_longitudinal_frequency_cm-1": 905, "lines": [{"frequency_cm-1": -63, "symmetry": "Au (∥ b)", "relative_intensity": 4, "raman_active": false, "kinetic_energy": "O 66%, La 23%", "motion": "turns WO₆ groups"}, {"frequency_cm-1": -19, "symmetry": "Bg", "relative_intensity": null, "raman_active": true, "kinetic_energy": "O 86%", "motion": "turns WO₆ groups"}, {"frequency_cm-1": 68, "symmetry": "Bg", "relative_intensity": null, "raman_active": true, "kinetic_energy": "O 86%", "motion": "turns WO₆ groups"}, {"frequency_cm-1": 83, "symmetry": "Ag", "relative_intensity": null, "raman_active": true, "kinetic_energy": "La 47%, W 30%"}, {"frequency_cm-1": 91, "symmetry": "Bg", "relative_intensity": null, "raman_active": true, "kinetic_energy": "La 45%, Na 23%, W 23%"}, {"frequency_cm-1": 109, "symmetry": "Ag", "relative_intensity": null, "raman_active": true, "kinetic_energy": "La 53%, W 31%"}, {"frequency_cm-1": 113, "symmetry": "Au (∥ b)", "relative_intensity": 19, "raman_active": false, "kinetic_energy": "Na 78%"}, {"frequency_cm-1": 128, "symmetry": "Ag", "relative_intensity": null, "raman_active": true, "kinetic_energy": "W 57%, O 19%, La 19%", "motion": "shifts WO₆ groups"}, {"frequency_cm-1": 128, "symmetry": "Bu (⊥ b)", "relative_intensity": 4, "raman_active": false, "kinetic_energy": "La 60%, Na 17%"}, {"frequency_cm-1": 136, "symmetry": "Bg", "relative_intensity": null, "raman_active": true, "kinetic_energy": "La 35%, O 28%, W 17%"}, {"frequency_cm-1": 138, "symmetry": "Bg", "relative_intensity": null, "raman_active": true, "kinetic_energy": "Na 57%, W 17%"}, {"frequency_cm-1": 141, "symmetry": "Au (∥ b)", "relative_intensity": 4, "raman_active": false, "kinetic_energy": "O 42%, La 42%"}, {"frequency_cm-1": 144, "symmetry": "Bu (⊥ b)", "relative_intensity": 17, "raman_active": false, "kinetic_energy": "Na 61%, La 18%"}, {"frequency_cm-1": 149, "symmetry": "Ag", "relative_intensity": null, "raman_active": true, "kinetic_energy": "Na 88%"}, {"frequency_cm-1": 154, "symmetry": "Ag", "relative_intensity": null, "raman_active": true, "kinetic_energy": "La 45%, W 25%, Ni 21%"}, {"frequency_cm-1": 163, "symmetry": "Bu (⊥ b)", "relative_intensity": 3, "raman_active": false, "kinetic_energy": "La 45%, Na 28%"}, {"frequency_cm-1": 167, "symmetry": "Ag", "relative_intensity": null, "raman_active": true, "kinetic_energy": "Na 57%, Ni 21%, O 18%"}, {"frequency_cm-1": 175, "symmetry": "Bu (⊥ b)", "relative_intensity": 11, "raman_active": false, "kinetic_energy": "Na 76%"}, {"frequency_cm-1": 201, "symmetry": "Ag", "relative_intensity": null, "raman_active": true, "kinetic_energy": "Ni 48%, O 27%, Na 21%"}, {"frequency_cm-1": 204, "symmetry": "Au (∥ b)", "relative_intensity": 1, "raman_active": false, "kinetic_energy": "O 97%", "motion": "turns WO₆ groups"}, {"frequency_cm-1": 210, "symmetry": "Bg", "relative_intensity": null, "raman_active": true, "kinetic_energy": "Ni 51%, O 39%"}, {"frequency_cm-1": 235, "symmetry": "Bu (⊥ b)", "relative_intensity": 13, "raman_active": false, "kinetic_energy": "Ni 56%, O 34%"}, {"frequency_cm-1": 243, "symmetry": "Au (∥ b)", "relative_intensity": 14, "raman_active": false, "kinetic_energy": "Ni 55%, O 42%"}, {"frequency_cm-1": 248, "symmetry": "Ag", "relative_intensity": null, "raman_active": true, "kinetic_energy": "Ni 47%, O 34%"}, {"frequency_cm-1": 250, "symmetry": "Bu (⊥ b)", "relative_intensity": 10, "raman_active": false, "kinetic_energy": "Ni 75%, W 15%"}, {"frequency_cm-1": 253, "symmetry": "Au (∥ b)", "relative_intensity": 2, "raman_active": false, "kinetic_energy": "O 68%, Ni 19%", "motion": "bends WO₆ groups"}, {"frequency_cm-1": 261, "symmetry": "Ag", "relative_intensity": null, "raman_active": true, "kinetic_energy": "Ni 41%, O 39%"}, {"frequency_cm-1": 269, "symmetry": "Bu (⊥ b)", "relative_intensity": 8, "raman_active": false, "kinetic_energy": "O 54%, Ni 27%, W 15%"}, {"frequency_cm-1": 277, "symmetry": "Au (∥ b)", "relative_intensity": 5, "raman_active": false, "kinetic_energy": "O 77%", "motion": "bends WO₆ groups"}, {"frequency_cm-1": 290, "symmetry": "Bg", "relative_intensity": null, "raman_active": true, "kinetic_energy": "O 88%", "motion": "bends WO₆ groups"}, {"frequency_cm-1": 307, "symmetry": "Au (∥ b)", "relative_intensity": 100, "raman_active": false, "kinetic_energy": "O 81%, W 18%", "motion": "bends WO₆ groups"}, {"frequency_cm-1": 311, "symmetry": "Bu (⊥ b)", "relative_intensity": 75, "raman_active": false, "kinetic_energy": "O 88%", "motion": "bends WO₆ groups"}, {"frequency_cm-1": 312, "symmetry": "Bg", "relative_intensity": null, "raman_active": true, "kinetic_energy": "O 84%", "motion": "bends WO₆ groups"}, {"frequency_cm-1": 314, "symmetry": "Ag", "relative_intensity": null, "raman_active": true, "kinetic_energy": "O 83%", "motion": "bends WO₆ groups"}, {"frequency_cm-1": 326, "symmetry": "Bu (⊥ b)", "relative_intensity": 68, "raman_active": false, "kinetic_energy": "O 72%, W 17%", "motion": "bends WO₆ groups"}, {"frequency_cm-1": 357, "symmetry": "Bu (⊥ b)", "relative_intensity": 72, "raman_active": false, "kinetic_energy": "O 89%", "motion": "bends WO₆ groups"}, {"frequency_cm-1": 365, "symmetry": "Bg", "relative_intensity": null, "raman_active": true, "kinetic_energy": "O 70%, W 16%", "motion": "bends WO₆ groups"}, {"frequency_cm-1": 370, "symmetry": "Au (∥ b)", "relative_intensity": 0, "raman_active": false, "kinetic_energy": "O 98%", "motion": "bends WO₆ groups"}, {"frequency_cm-1": 393, "symmetry": "Ag", "relative_intensity": null, "raman_active": true, "kinetic_energy": "O 83%", "motion": "bends WO₆ groups"}, {"frequency_cm-1": 421, "symmetry": "Bg", "relative_intensity": null, "raman_active": true, "kinetic_energy": "O 99%", "motion": "bends WO₆ groups"}, {"frequency_cm-1": 423, "symmetry": "Bu (⊥ b)", "relative_intensity": 25, "raman_active": false, "kinetic_energy": "O 95%", "motion": "bends WO₆ groups"}, {"frequency_cm-1": 425, "symmetry": "Ag", "relative_intensity": null, "raman_active": true, "kinetic_energy": "O 93%", "motion": "bends WO₆ groups"}, {"frequency_cm-1": 456, "symmetry": "Ag", "relative_intensity": null, "raman_active": true, "kinetic_energy": "O 100%", "motion": "bends WO₆ groups"}, {"frequency_cm-1": 470, "symmetry": "Ag", "relative_intensity": null, "raman_active": true, "kinetic_energy": "O 96%", "motion": "bends WO₆ groups"}, {"frequency_cm-1": 493, "symmetry": "Ag", "relative_intensity": null, "raman_active": true, "kinetic_energy": "O 98%", "motion": "stretches W–O antisymmetrically"}, {"frequency_cm-1": 503, "symmetry": "Bu (⊥ b)", "relative_intensity": 0, "raman_active": false, "kinetic_energy": "O 100%", "motion": "bends WO₆ groups"}, {"frequency_cm-1": 545, "symmetry": "Bu (⊥ b)", "relative_intensity": 40, "raman_active": false, "kinetic_energy": "O 99%", "motion": "stretches W–O antisymmetrically"}, {"frequency_cm-1": 562, "symmetry": "Bg", "relative_intensity": null, "raman_active": true, "kinetic_energy": "O 99%", "motion": "stretches W–O antisymmetrically"}, {"frequency_cm-1": 567, "symmetry": "Au (∥ b)", "relative_intensity": 40, "raman_active": false, "kinetic_energy": "O 99%", "motion": "stretches W–O antisymmetrically"}, {"frequency_cm-1": 630, "symmetry": "Ag", "relative_intensity": null, "raman_active": true, "kinetic_energy": "O 95%", "motion": "stretches W–O antisymmetrically"}, {"frequency_cm-1": 633, "symmetry": "Bu (⊥ b)", "relative_intensity": 78, "raman_active": false, "kinetic_energy": "O 97%", "motion": "stretches W–O antisymmetrically"}, {"frequency_cm-1": 673, "symmetry": "Au (∥ b)", "relative_intensity": 67, "raman_active": false, "kinetic_energy": "O 97%", "motion": "stretches W–O antisymmetrically"}, {"frequency_cm-1": 675, "symmetry": "Bg", "relative_intensity": null, "raman_active": true, "kinetic_energy": "O 96%", "motion": "stretches W–O antisymmetrically"}, {"frequency_cm-1": 762, "symmetry": "Ag", "relative_intensity": null, "raman_active": true, "kinetic_energy": "O 94%", "motion": "stretches W–O antisymmetrically"}, {"frequency_cm-1": 815, "symmetry": "Bu (⊥ b)", "relative_intensity": 42, "raman_active": false, "kinetic_energy": "O 96%", "motion": "stretches W–O antisymmetrically"}, {"frequency_cm-1": 863, "symmetry": "Bu (⊥ b)", "relative_intensity": 24, "raman_active": false, "kinetic_energy": "O 99%", "motion": "stretches W–O"}, {"frequency_cm-1": 877, "symmetry": "Ag", "relative_intensity": null, "raman_active": true, "kinetic_energy": "O 99%", "motion": "stretches W–O"}]}}, "ground_state": {"method": "r²SCAN+U", "program": "dft", "energy_above_hull_meV_per_atom": 0, "magnetic_order": "antiferromagnetic"}, "notes_on_the_results": {"notes": ["Those differ slightly, which adds to the error of any difference between the runs, and can by itself fail a check.", "The field's k-mesh was a little too coarse. So HSE06's response is corrected by half of the change that PBEsol+U shows from that mesh to a converged one, since HSE06's electronic permittivity changed by about that share in our tests. Uncorrected, the mean electronic permittivity is 4.35. In our tests HSE06's electronic permittivity was 5% below the measured one in MnO, and 7 to 25% below PBEsol+U's in four oxides.", "No line or strength counts as a value, since the structure is unstable.", "The Born charges, as means over directions and each element's atoms, are 1.19 for Na, 4.13 for La, 2.52 for Ni, 6.80 for W and −2.44 for O. A line's dipole needn't follow from the mean Born charges, since their principal values run from −4.29 to −1.11 for O.", "An imaginary frequency means that in r²SCAN+U the crystal would distort along that vibration. Moving the atoms along the vibration at 63i cm⁻¹ would lower the space group to P2_1.", "The remaining notes are on the crystal's structure and ground state.", "The ground state's band edges weren't searched for again with spin–orbit coupling, so its gap with that may be too wide."]}, "run_times": {"this_property": ["r²SCAN+U finite-difference Γ-point phonons with their ground state (40 atoms, 16 k-points, spin-polarised): 9.2 min on 16 vCPUs (AMD EPYC).", "r²SCAN+U single point with Berry-phase polarisation, 37 runs (40 atoms, 36 k-points, spin-polarised): 24 to 85 s each on 16 vCPUs, summing to 36 min.", "HSE06 single point (40 atoms, 9 k-points, spin-polarised): 57 s on 16 vCPUs (AMD EPYC).", "HSE06 DFPT permittivity and Born charges with their ground state (40 atoms, 9 k-points, spin-polarised): 43 min on 32 vCPUs (AMD EPYC).", "PBEsol+U single point (40 atoms, 16 k-points, spin-polarised): 29 s on 4 vCPUs (AMD EPYC).", "PBEsol+U single point (40 atoms, 80 k-points, spin-polarised): 21 s on 16 vCPUs (AMD EPYC).", "PBEsol+U single point with band energies, 3 runs (40 atoms, 80 k-points, spin-polarised): from 38 s (bands at 15 k-points) to 60 s (bands at 50 k-points) on 16 vCPUs (AMD EPYC), summing to 2.6 min.", "PBEsol+U DFPT permittivity and Born charges with their ground state (40 atoms, 9 k-points, spin-polarised): 4.5 min on 16 vCPUs (AMD EPYC).", "PBEsol+U DFPT permittivity and Born charges with their ground state (40 atoms, 16 k-points, further k-points of its own for the field's response, spin-polarised): 1.7 min on 16 vCPUs (AMD EPYC).", "Together these used 38 vCPU-hours."]}}